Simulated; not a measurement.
{"formula": "InCrTe4", "space_group": "C2/m", "property": "altermagnetism and spin splitting", "method": {"name": "r²SCAN+rVV10", "program": "dft", "known_error": "Its classing of a given order agreed with a second analysis for all 137 antiferromagnets in our tests, so it is as sure as the calculated order and structure."}, "notes": ["These values belong to the calculated collinear order, which may well not be the real one, and another order would have others.", "The values leave out spin–orbit coupling.", "The remaining notes are on the crystal's structure and ground state.", "r²SCAN+rVV10 can give a metal moments that are too large, or that the real one lacks, and can choose the wrong order."], "structure": {"cell": {"a": 13.334, "b": 4.082, "c": 7.328, "beta": 122.26}, "sites": [["In", "2a", 0, 0, 0], ["Cr", "2d", 0, 0.5, 0.5], ["Te", "4i", 0.1299, 0, 0.7785], ["Te", "4i", 0.3576, 0, 0.6668]], "relaxed_in": "r²SCAN+rVV10", "starting_structure": "a calculated one from the Alexandria database"}, "values": {"is_altermagnet": false, "largest_spin_moment_within_a_sphere_μB": 3.18}, "ground_state": {"method": "r²SCAN+rVV10", "program": "dft", "energy_above_hull_meV_per_atom": 98, "magnetic_order": "antiferromagnetic"}, "notes_on_the_results": {"notes": ["In the calculated order, spins are parallel out to 4.08 Å, and opposed in all of the Cr–Cr pairs at 6.97 Å and in all at 7.08 Å. The real crystal's pattern can be another.", "It isn't an altermagnet, since a translation takes one spin's atoms to the other's, which makes the two spins' bands the same at every k-point. None of the orders that were searched is one."]}}